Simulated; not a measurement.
{"formula": "MgIr2Zn", "space_group": "C2/m", "property": "orbital make-up of the electronic states", "method": {"name": "r²SCAN, with Löwdin's projections of the states", "program": "our DFT code", "known_error": "In our tests on 61 crystals, our DFT code and VASP agreed within 0.05 eV on a centre and 1 point on a share nine times in ten, but another choice of orbitals often changes a share by 10 to 60% of itself, and typically moves a centre by 0.1 eV, or by 0.3 for an early metal's d and 0.7 for a metal's p."}, "notes": ["Our DFT code projects the states on free atoms' orbitals, made orthogonal by Löwdin's method, and our own script averages over energy, so counts and shares are approximate.", "A shell's centre is the mean energy of the middle 80% of its filled states, over all its element's atoms, and its marks are the means around their 10% and 90% points. Its count includes its share of the bonds, so a formally empty shell has one too.", "In our tests against measurement (in arXiv:1505.05245 and arXiv:2007.11150), r²SCAN put the d states of Zn and Cd 1.6 to 3.2 eV too high.", "Energies are from the Fermi level, and states are counted down to −12 eV, or −17 for Zn 3d. A shell may have gaps between its marks, so its centre is a mean and needn't be a level. Weight in a distant band can pull a mark far out, and the centre too.", "Densities of states are of both spins, and are converged to about 5%, except beside narrow peaks and in dips. Those at the Fermi level are averaged over about 0.1 eV, so beside a steep edge they take in its tail.", "The rest of the states lies in shells that aren't named, such as most elements' outer s, or in no orbital, as between the atoms. Most metals' empty p shells aren't projected on, so their neighbours' counts and shares take in part of that weight.", "These states are calculated without spin–orbit coupling, which would split Ir 5d."], "values": {"filled_shells": {"Ir 5d": {"electrons_per_atom": 8.3, "centre_eV": -2.85, "lower_mark_eV": -5.4, "upper_mark_eV": -0.7}, "Zn 3d": {"electrons_per_atom": 10.0, "centre_eV": -7.62, "lower_mark_eV": -7.9, "upper_mark_eV": -6.8}}, "states_at_the_fermi_level_per_eV_per_atom": 0.36, "mean_states_per_eV_per_atom_in_ranges_from_the_fermi_level": {"−1.5 to 0 eV": 0.79, "−0.3 to 0 eV": 0.42, "0 to 0.3 eV": 0.37, "0 to 1.5 eV": 0.43}, "shares_at_the_fermi_level_percent": {"Ir 5d": 71, "Zn 3d": 1, "the rest": 28}, "states_at_the_fermi_level_per_eV_per_atom_of_its_element": {"Ir 5d": 0.51, "Zn 3d": 0.01}}, "structure": {"cell": {"a": 8.621, "b": 2.814, "c": 4.862, "beta": 101.18}, "sites": [["Mg", "2a", 0, 0, 0], ["Ir", "4i", 0.2459, 0, 0.736], ["Zn", "2d", 0, 0.5, 0.5]], "relaxed_in": "r²SCAN", "starting_structure": "a calculated one from the Alexandria database"}, "ground_state": {"method": "r²SCAN", "program": "our DFT code", "energy_above_hull_meV_per_atom": 92, "magnetic_order": "none"}, "notes_on_the_results": {"notes": ["Within 1.5 eV of the Fermi level the density of states, per eV and atom and averaged over about 0.1 eV, is highest (1.05) at −1.05 eV. Within 1.5 eV of the Fermi level it is lowest (0.36) at the Fermi level."]}, "run_times": {"this_property": ["Our DFT code, r²SCAN single point with density of states (4 atoms, 1,352 k-points, 8,064-point k-mesh for the density of states): 18 s on 16 vCPUs (AMD EPYC)."]}}